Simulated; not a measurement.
{"material": "A free film of monoclinic (P2₁/c) ZrO2 with (100) faces, 6 layers of cations thick, at its crystal's own lattice, with 1 × (HF taken up) on each face of the cell", "series": ["A free film of monoclinic (P2₁/c) ZrO2 with (100) faces, 6 layers of cations thick, at its crystal's own lattice, with both faces ended alike. What changes is the ending.", "A free film of ZrO2 with faces that come from the fluorite cube's {100}, 6 layers of cations thick, at its crystal's own lattice, with 1 × (HF taken up) on each face of the cell. What changes is the phase and its face.", "A free film of a compound in the phase monoclinic (P2₁/c) with (100) faces, 6 layers of cations thick, at its crystal's own lattice, with 1 × (HF taken up) on each face of the cell. What changes is the compound.", "A free film of monoclinic (P2₁/c) ZrO2 with (100) faces, 6 layers of cations thick, at its crystal's own lattice, with n × (HF taken up) on each face of the cell. What changes is the number n."], "method": "Plane-wave PAW DFT in VASP 6.6.1, with static nuclei and a 600 eV cutoff, on a neutral periodic film of Zr12O24F2H2 with 14 Å of vacuum and a dipole correction. It was cut from the crystal's r²SCAN+rVV10 structure (indexed on a cell of 5.130, 5.234 and 5.291 Å at 90.0°, 99.1° and 90.0°), with a face of 5.234 × 5.291 Å at 90.0°. Energies are on a 2×2 k-mesh that is shifted off Γ. Levels are on a 2×2 one with Γ, which can miss a band's edge, and so are HSE06's energies, as differences from r²SCAN+rVV10's. One-shot HSE06 is HSE06's energy and levels on r²SCAN+rVV10's orbitals, without self-consistency. There is no vibrational energy, substrate or electrode. The learned potential PET-MAD, with an electrostatic term of ours, relaxed 423 arrangements of a face on 1 cut of the crystal, with the inside held, and then 48 whole films. It also relaxed 1 start made from the forms that like films take at another thickness or strain, in a smaller cell or in a like compound. With steps from PET-MAD, r²SCAN+rVV10 relaxed 3 structures, and this is the lowest that keeps the phase. The others ended +0.07 and +0.14 eV from it. No larger cell was searched, and no other phase unless this film or a like one fell into it. Every atom was free, with no symmetry. The other functionals' values are single points on that structure and on its crystal's. By our own marks, a film keeps its phase if at most a twentieth of its middle layers' bonds break, as few are new, and as vectors they lie within 0.42 Å of the crystal's on average. A bond that moves by over 1.2 Å counts as broken.", "known_errors": ["We have no measured energy for this sort of ending.", "The crystals' ionisation energies in HSE06, one-shot or self-consistent, against 9 from photoemission on oxides and GaN: 7% off on average (our mark is 10%), and 3 are too large in size; the changes between them are 71% off (mark 50%), and 24 of 27 go the right way. This missed our marks.", "A search with twice the effort, from another seed, found a lower form, by over 0.02 J/m², in 3 of 34 films with an ending or moved ions that keep their phase. The largest gain was 0.09 J/m², or 8% of their mean surface energy.", "The records give the forms so found, but a film with no such start may have missed as much.", "With hydrogen on the faces, the levels depend on which of several nearly tied arrangements is lowest. In 33 of our first 94 watered films with several forms, those within 0.1 eV of each other differed by over 0.5 eV in the vacuum's step, and by up to 1.9 eV, or 30% of an ionisation energy.", "In PBEsol, Quantum ESPRESSO's energies for each area differ from VASP's by 1.1% on average, in 82 of our bare films.", "On average over the 319 of our bare ZrO2 films that had both, one-shot HSE06 differs from self-consistent HSE06 by 0.2% in the energy for each area, +0.05 eV (+0.6%) in the ionisation energy and +0.12 eV (+2.4%) in the gap."], "thickness_at_the_crystal's_density_nm": 1.52, "r²SCAN+rVV10_phase": "Of the 40 bonds that its middle has as cut, it has broken 0, and it has made 0 new. As vectors they lie 0.02 Å from the crystal's. The coordination there is 6.7. So it keeps its phase.", "energies": {"about": "The film's energy over that of its crystal and the gases, for the area of its two faces, so it's their mean. The cell takes up 2 HF, as free molecules at 0 K.", "surface_energy_J_per_m2": {"r²SCAN+rVV10": 0.587, "r²SCAN": 0.427, "PBEsol": 0.39, "LDA": 0.418, "one-shot HSE06": 0.408, "HSE06": 0.404, "spread_as_percent_of_the_main_value": 34}, "the_compound's_usual_phase": "monoclinic (P2₁/c)", "the_film's_energy_over_that_phase's_crystal_and_the_gases_meV_per_cation": {"r²SCAN+rVV10": 169.2, "r²SCAN": 123.0, "PBEsol": 112.4, "LDA": 120.4, "one-shot HSE06": 117.5, "HSE06": 116.2}, "coverage": "3.61 × (HF taken up) per nm²", "energy_of_the_change_from_the_bare_film_eV": {"for": "each (HF taken up)", "r²SCAN+rVV10": -2.357, "r²SCAN": -2.254, "PBEsol": -2.086, "LDA": -2.42, "one-shot HSE06": -2.106, "HSE06": -2.11, "methods_agree_on_the_sign": "yes"}}, "r²SCAN+rVV10_stress": {"about": "The film's stress beyond its crystal's, as the mean of its two faces. It's positive where a face would shrink, and x is along the cell's first axis.", "surface_stress_N_per_m": {"xx": 0.65, "yy": -0.3, "xy": 0.05}}, "levels_eV": {"the_top's_vacuum_over_the_bottom's": {"r²SCAN+rVV10": 0.0, "r²SCAN": 0.0, "PBEsol": 0.0, "LDA": 0.0, "HSE06": 0.0}, "about_the_edges": "Against the vacuum beside each face. The film's own edges are its last filled and first empty levels, wherever in the film they lie. The crystal's edges are those of the bulk, placed by the mean potential at the middle layers' cations, so they leave out surface states and confinement.", "the_film's_own_edges": {"r²SCAN+rVV10": {"top": {"ionisation_energy": 8.26, "electron_affinity": 3.98}, "bottom": {"ionisation_energy": 8.26, "electron_affinity": 3.97}, "gap": 4.29}, "one-shot HSE06": {"top": {"ionisation_energy": 9.0, "electron_affinity": 3.53}, "bottom": {"ionisation_energy": 9.0, "electron_affinity": 3.53}, "gap": 5.47}, "HSE06": {"top": {"ionisation_energy": 9.06, "electron_affinity": 3.68}, "bottom": {"ionisation_energy": 9.05, "electron_affinity": 3.68}, "gap": 5.37}}, "the_crystal's_edges": {"r²SCAN+rVV10": {"top": {"ionisation_energy": 8.23, "electron_affinity": 4.09}, "bottom": {"ionisation_energy": 8.23, "electron_affinity": 4.08}, "gap": 4.14}, "one-shot HSE06": {"top": {"ionisation_energy": 8.97, "electron_affinity": 3.65}, "bottom": {"ionisation_energy": 8.96, "electron_affinity": 3.65}, "gap": 5.32}, "HSE06": {"top": {"ionisation_energy": 9.02, "electron_affinity": 3.8}, "bottom": {"ionisation_energy": 9.02, "electron_affinity": 3.79}, "gap": 5.22}}, "change_in_the_crystal's_ionisation_energy_from_the_bare_film_as_the_faces'_mean": {"r²SCAN+rVV10": 0.45, "one-shot HSE06": 0.45, "HSE06": 0.5, "methods_agree_on_the_sign": "yes"}}, "r²SCAN+rVV10_structure": {"about": "Coordinations are Hoppe's effective ones, with their weighted bond lengths. An anion's charge is Bader's, with its hydrogens'. A face's anions are those down to 1.2 Å under its outer layer of cations.", "space_group_within_0.05_A": "P-1", "its_cut_leaves_two_like_faces": true, "the_crystal": {"coordination": 6.7, "bond_A": 2.143, "bader_charge_e": 2.67, "anions": ["4 O on 3 cations at 2.10 Å, -1.31 e", "4 O on 4 cations at 2.21 Å, -1.36 e"]}, "layers_of_cations_from_the_top": {"coordination": [5.8, 6.7, 6.7, 6.7, 6.7, 5.8], "bond_A": [2.103, 2.142, 2.143, 2.143, 2.142, 2.103], "bader_charge_e": [2.66, 2.67, 2.67, 2.67, 2.67, 2.66]}, "spacings_between_them_A": [2.271, 2.805, 2.259, 2.804, 2.271], "their_changes_from_the_crystal's_percent": [0.4, 0.1, -0.2, 0.1, 0.4], "each_face's_anions_and_any_foreign_ones_inside": {"top": ["1 F on 1 cation at 1.97 Å, -0.74 e", "1 O on 2 cations at 1.97 Å, -1.20 e", "2 O on 4 cations at 2.22 Å, -1.37 e", "1 OH on 2 cations at 2.12 Å, -0.65 e"], "bottom": ["1 F on 1 cation at 1.97 Å, -0.74 e", "1 O on 2 cations at 1.97 Å, -1.20 e", "2 O on 4 cations at 2.22 Å, -1.37 e", "1 OH on 2 cations at 2.12 Å, -0.65 e"]}, "cell_A": [[5.234, 0.0, 0.0], [0.0, 5.291, 0.0], [0.0, 0.0, 29.6]], "fractional_positions": {"F": "0.3088 0.2263 0.7642; 0.6886 0.0804 0.2358", "H": "0.9777 0.1457 0.7641; 0.0198 0.1605 0.2359", "O": "0.8487 0.0587 0.7462; 0.7236 0.5537 0.7444; 0.2483 0.5096 0.6820; 0.2597 0.0076 0.6795; 0.7397 0.9870 0.6635; 0.7588 0.4891 0.6593; 0.3383 0.4038 0.5982; 0.1532 0.8992 0.5981; 0.8399 0.2493 0.5730; 0.6535 0.7537 0.5727; 0.2571 0.1653 0.5092; 0.2402 0.6659 0.5088; 0.7571 0.6418 0.4912; 0.7399 0.1424 0.4908; 0.3438 0.5534 0.4273; 0.1572 0.0578 0.4270; 0.8442 0.4078 0.4018; 0.6589 0.9031 0.4017; 0.2385 0.8174 0.3407; 0.2578 0.3195 0.3365; 0.7377 0.2986 0.3205; 0.7492 0.7967 0.3180; 0.2744 0.7522 0.2556; 0.1487 0.2473 0.2538", "Zr": "0.5524 0.2641 0.7141; 0.9506 0.7447 0.7052; 0.0461 0.2396 0.6330; 0.4564 0.7451 0.6328; 0.5410 0.4097 0.5384; 0.9556 0.9097 0.5379; 0.0415 0.3979 0.4621; 0.4561 0.8980 0.4616; 0.5408 0.5615 0.3672; 0.9513 0.0668 0.3670; 0.0470 0.5616 0.2948; 0.4451 0.0422 0.2860"}}, "run_times": ["a crystal's r²SCAN+rVV10 relaxation in VASP, with steps from PET-MAD (12 atoms): 274 s on 16 vCPUs (AMD EPYC).", "a search of the faces with the learned potential PET-MAD, 5 runs (36 to 40 atoms): 123 to 289 s each on 16 vCPUs (AMD EPYC, Intel Xeon).", "a film's r²SCAN+rVV10 relaxation in VASP, with steps from PET-MAD, 5 runs (36 to 40 atoms): 450 to 1,826 s each on 16 vCPUs (AMD EPYC, Intel Xeon).", "relaxations with the learned potential PET-MAD, 3 runs (36 to 40 atoms): 18 to 38 s each on 8 vCPUs (AMD EPYC, Intel Xeon).", "a film's single points in VASP, in r²SCAN+rVV10, r²SCAN, PBEsol and the LDA, with Bader's charges by critic2, 2 runs (36 to 40 atoms): 569 to 609 s each on 16 vCPUs (AMD EPYC, Intel Xeon).", "a film's one-shot HSE06 single point in VASP, after one in r²SCAN+rVV10, 2 runs (36 to 40 atoms): 433 to 437 s each on 16 vCPUs (AMD EPYC).", "a film's HSE06 single point in VASP, after one in r²SCAN+rVV10, 2 runs (36 to 40 atoms): 2,737 to 3,482 s each on 32 vCPUs (AMD EPYC, Intel Xeon).", "a crystal's single points in VASP, in r²SCAN+rVV10, r²SCAN, PBEsol and the LDA, with Bader's charges by critic2 (12 atoms): 187 s on 8 vCPUs (AMD EPYC).", "a crystal's one-shot HSE06 single point in VASP, after one in r²SCAN+rVV10, 2 runs (12 atoms): 177 to 197 s each on 8 vCPUs (AMD EPYC).", "a crystal's HSE06 single point in VASP, after one in r²SCAN+rVV10 (12 atoms): 854 s on 16 vCPUs (AMD EPYC).", "a crystal's single points in VASP, in r²SCAN+rVV10, r²SCAN, PBEsol and the LDA, with Bader's charges by critic2 (12 atoms): 179 s on 16 vCPUs (AMD EPYC).", "a crystal's HSE06 single point in VASP, after one in r²SCAN+rVV10 (12 atoms): 1,148 s on 32 vCPUs (AMD EPYC).", "a molecule's r²SCAN+rVV10 relaxation in VASP, and its single points in the other functionals (2 atoms): 496 s on 16 vCPUs (AMD EPYC)."]}